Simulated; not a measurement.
{"formula": "Gd2Pd3PtSn2", "space_group": "P3m1", "property": "Bader charges", "method": {"name": "r²SCAN, with Bader's analysis of the density", "program": "our DFT code", "known_error": "In our tests on over 100 crystals, our DFT code's and VASP's mean charges of an element differed by 0.01 e in the median, and by about 0.3 e at most, in perchlorates, where our DFT code's match a calculation with all the electrons."}, "notes": ["Sites are numbered by element in the order of the structure's list, and are given only where an element's atoms differ by 0.05 e or more.", "A Bader charge is not an oxidation state: in a salt it's usually smaller, and in an alloy it also counts how the atoms share the space.", "Our own script averages the atoms' charges, and gives any maximum of the density on a bond between two like atoms of a non-metal or metalloid to those atoms.", "Electrons between the atoms, as in an electride, count as an atom's unless the density has a maximum there.", "The values leave out spin–orbit coupling.", "The remaining notes are on the crystal's structure and ground state.", "r²SCAN can choose the wrong magnetic order in a metal."], "caution": "The crystal's structure or ground state is in some doubt; see the notes after the results.", "values": {"mean_charges_e": {"Gd": 1.67, "Pd": -0.85, "Pt": -1.34, "Sn": 0.28}, "charges_of_unlike_sites_e": {"Pd1": -0.83, "Pd2": -0.9, "Pd3": -0.82, "Sn1": 0.38, "Sn2": 0.18}, "mean_basin_volumes_Å3": {"Gd": 17.0, "Pd": 20.9, "Pt": 24.2, "Sn": 21.5}}, "structure": {"cell": {"a": 4.568, "c": 9.066}, "sites": [["Gd", "1a", 0, 0, 0], ["Gd", "1b", "1/3", "2/3", 0.4966], ["Pd", "1a", 0, 0, 0.3354], ["Pd", "1a", 0, 0, 0.6651], ["Pd", "1b", "1/3", "2/3", 0.8296], ["Pt", "1b", "1/3", "2/3", 0.1625], ["Sn", "1c", "2/3", "1/3", 0.2446], ["Sn", "1c", "2/3", "1/3", 0.745]], "relaxed_in": "r²SCAN", "starting_structure": "a calculated one from the Open Quantum Materials Database"}, "ground_state": {"method": "r²SCAN", "program": "our DFT code", "energy_above_hull_meV_per_atom": 5, "magnetic_order": "ferromagnetic", "kind_of_order_is_decided_in_this_method": false}, "notes_on_the_results": {"notes": ["The remaining notes are on the crystal's structure and ground state.", "The magnetic order is undecided, since the lowest states are too close to rank with confidence."]}, "run_times": {"this_property": ["Our DFT code, r²SCAN single point with Bader charges (8 atoms, 576 k-points, spin-polarised): 42 s on 16 vCPUs (AMD EPYC)."]}}